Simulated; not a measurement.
{"formula": "CaAl2Ge2O8", "space_group": "P-3", "property": "surface energy and band edges", "of": {"face": "(1 0 -1 0)", "termination": "half a plane of CaO2, with AlGeO at 1.51 Å beneath it as cut"}, "method": {"name": "r²SCAN on a slab, with HSE06 for the band edges that are marked so", "program": "dft", "known_error": "In our tests on ten faces, ionisation energies were on average 0.4 eV off in HSE06 and 0.8 in r²SCAN, and up to 1.1 and 1.7 too low (MgO), and seven faces' affinities 0.3 and 0.4 eV off on average, and up to 0.9 and 1.2; the surface energy is untested."}, "notes": ["The cut parts groups that share a corner in the crystal, and leaves the bridging O on only one of them. Such a face may bond again in a way that wasn't found, and lie much lower.", "The band edges are the crystal's own, and leave out the face's states in the gap.", "The cut leaves half of one plane on each side, and a face that ends in a whole plane can have very different values.", "The cut breaks 5.1 Ca–O (2.41 Å), 2.5 Al–O (1.77 Å) and 2.5 Ge–O (1.76 Å) bonds per nm², for the two new faces together.", "The slab is bare and stoichiometric. A learned potential (PET-OMat) chose its cut and starting positions, from which r²SCAN relaxed it, with its middle held. A reconstruction may have been missed.", "The remaining notes are on the crystal's structure and ground state.", "The gap in r²SCAN is typically 20 to 30% too narrow, by our tests."], "caution": "Some of these results are doubtful; see the notes after them.", "structure": {"cell": {"a": 5.232, "c": 7.496}, "sites": [["Ca", "1a", 0, 0, 0], ["Al", "2d", "1/3", "2/3", 0.2737], ["Ge", "2d", "1/3", "2/3", 0.727], ["O", "2d", "1/3", "2/3", 0.5005], ["O", "6g", 0.0009, 0.3747, 0.8121]], "relaxed_in": "r²SCAN", "starting_structure": "a calculated one, made by putting other elements into a structure from the Materials Project or the Crystallography Open Database and relaxing it with the learned potential PET-OMat", "slab": {"atoms": 130, "thickness_A": 22.7, "surface_cell": {"a": 9.14, "b": 9.14, "gamma": 69.8}}}, "values": {"surface_energy_J_per_m2": 1.13, "ionisation_energy_eV": 7.22, "electron_affinity_eV": 2.72, "ionisation_energy_hse06_eV": 8.07, "electron_affinity_hse06_eV": 2.4, "gap_at_face_eV": 3.48, "filled_surface_states_above_valence_top_eV": 0.88, "empty_surface_states_below_conduction_bottom_eV": 0.13, "tensile_surface_stress_averaged_over_directions_N_per_m": 2.1, "outer_atoms_move_out_from_slab_middle_A": {"O": {"least": -0.55, "greatest": -0.05}, "Ca": -0.29}}, "ground_state": {"method": "r²SCAN", "program": "dft", "energy_above_hull_meV_per_atom": 42, "magnetic_order": "none"}, "notes_on_the_results": {"notes": ["Relaxing forms new Ge–O bonds of 1.79 Å in place of severed ones.", "It moves O atoms by up to 1.3 Å, so the values are of a face that has rearranged, and may no longer end as it was cut."]}, "run_times": {"this_property": ["The learned potential PET-OMat, first guess at the structure, which DFT may not use (13 atoms): 11 s on 4 vCPUs (Intel Xeon).", "The learned potential PET-OMat, screening and relaxations of candidate slabs, 3 runs (at most 128 atoms): from 2.6 min (1 face) to 8.6 min (13 faces) on 16 vCPUs (AMD EPYC), summing to 17 min.", "r²SCAN relaxation in a fixed cell, 3 runs (cell with vacuum): from 15 s (39 atoms, 8 k-points, 6 steps) to 69 s (78 atoms, 4 k-points, 10 steps) on 16 vCPUs (AMD EPYC), summing to 1.9 min.", "r²SCAN single point, 4 runs: from 9 s (13 atoms, 84 k-points) to 50 s (39 atoms, 12 k-points, cell with vacuum) on 4 vCPUs, summing to 1.8 min.", "r²SCAN single point, 2 runs: 10 s (26 atoms, 54 k-points) and 20 s (78 atoms, 9 k-points, cell with vacuum) on 16 vCPUs.", "r²SCAN relaxation in a fixed cell, 3 runs (cell with vacuum): from 27 s (65 atoms, 8 k-points, 7 steps) to 59 s (130 atoms, 4 k-points, 7 steps) on 16 vCPUs (AMD EPYC), summing to 2.0 min.", "r²SCAN single point, 6 runs (cell with vacuum): from 12 s (39 atoms, 6 k-points) to 90 s (130 atoms, 9 k-points) on 16 vCPUs, summing to 3.3 min.", "r²SCAN single point with band energies, 3 runs (cell with vacuum): from 39 s (65 atoms, 12 k-points, bands at 22 k-points) to 1.9 min (130 atoms, 9 k-points, bands at 14 k-points) on 16 vCPUs (AMD EPYC), summing to 3.3 min.", "r²SCAN single point with band energies, 2 runs (13 atoms, bands at 1 k-point): 5 s (24 k-points) and 6 s (48 k-points) on 4 vCPUs (AMD EPYC).", "HSE06 single point with band energies (13 atoms, 24 k-points, bands at 1 k-point): 14 s on 16 vCPUs (AMD EPYC).", "HSE06 single point, 3 runs (cell with vacuum): from 50 s (39 atoms, 6 k-points) to 1.7 min (78 atoms, 4 k-points) on 16 vCPUs (AMD EPYC), summing to 3.7 min.", "Together these used 8.7 vCPU-hours.", "These runs were for 3 cuts of its faces together."]}}